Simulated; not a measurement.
{"formula": "Ta3W", "space_group": "Immm", "property": "orbital make-up of the electronic states", "method": {"name": "r²SCAN, with Löwdin's projections of the states", "program": "our DFT code", "known_error": "In our tests on 61 crystals, our DFT code and VASP agreed within 0.05 eV on a centre and 1 point on a share nine times in ten, but another choice of orbitals often changes a share by 10 to 60% of itself, and typically moves a centre by 0.1 eV, or by 0.3 for an early metal's d and 0.7 for a metal's p."}, "notes": ["Our DFT code projects the states on free atoms' orbitals, made orthogonal by Löwdin's method, and our own script averages over energy, so counts and shares are approximate.", "A shell's centre is the mean energy of the middle 80% of its filled states, over all its element's atoms, and its marks are the means around their 10% and 90% points. Its count includes its share of the bonds, so a formally empty shell has one too.", "Energies are from the Fermi level, and states are counted down to −17 eV. A shell may have gaps between its marks, so its centre is a mean and needn't be a level. Weight in a distant band can pull a mark far out, and the centre too.", "Densities of states are of both spins, and are converged to about 5%, except beside narrow peaks and in dips. Those at the Fermi level are averaged over about 0.1 eV, so beside a steep edge they take in its tail.", "The rest of the states lies in shells that aren't named, such as most elements' outer s, or in no orbital, as between the atoms. Most metals' empty p shells aren't projected on, so their neighbours' counts and shares take in part of that weight.", "These states are calculated without spin–orbit coupling, which would split Ta 5d and W 5d."], "values": {"filled_shells": {"Ta 5d": {"electrons_per_atom": 4.0, "centre_eV": -1.95, "lower_mark_eV": -4.1, "upper_mark_eV": -0.4}, "W 5d": {"electrons_per_atom": 5.0, "centre_eV": -2.0, "lower_mark_eV": -4.0, "upper_mark_eV": -0.6}}, "states_at_the_fermi_level_per_eV_per_atom": 0.86, "mean_states_per_eV_per_atom_in_ranges_from_the_fermi_level": {"−1.5 to 0 eV": 1.29, "−0.3 to 0 eV": 0.96, "0 to 0.3 eV": 0.84, "0 to 1.5 eV": 0.48}, "shares_at_the_fermi_level_percent": {"Ta 5d": 69, "W 5d": 15, "the rest": 16}, "states_at_the_fermi_level_per_eV_per_atom_of_its_element": {"Ta 5d": 0.78, "W 5d": 0.52}}, "structure": {"cell": {"a": 3.258, "b": 4.622, "c": 9.263}, "sites": [["Ta", "2a", 0, 0, 0], ["Ta", "4j", 0.5, 0, 0.2593], ["W", "2c", 0.5, 0.5, 0]], "relaxed_in": "r²SCAN", "starting_structure": "a calculated one from the Alexandria database"}, "ground_state": {"method": "r²SCAN", "program": "our DFT code", "energy_above_hull_meV_per_atom": 0, "magnetic_order": "none"}, "notes_on_the_results": {"notes": ["Within 1.5 eV of the Fermi level the density of states, per eV and atom and averaged over about 0.1 eV, is highest (1.63) at −0.70 eV. It stays above half of that from −2.12 to +0.28 eV. Within 1.5 eV of the Fermi level it is lowest (0.28) at +1.15 eV."]}, "run_times": {"this_property": ["Our DFT code, r²SCAN single point with density of states (4 atoms, 12×12×12 k-mesh, 21×21×21 k-mesh for the density of states): 12 s on 16 vCPUs (AMD EPYC)."]}}